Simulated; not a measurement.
{"formula": "Mg2ZnTeO6", "space_group": "R3", "property": "Pockels effect", "method": {"name": "r²SCAN perturbation theory for χ⁽²⁾, the Raman tensors, the Born charges and the vibrations at Γ, in a clamped cell at 0 K and at low optical frequency", "program": "The DFT code, with our own scripts for combining those by Veithen, Gonze and Ghosez's formula", "known_error": "In our tests on ten bulk crystals with gaps over 1.5 eV in r²SCAN, a main entry was typically 16% from the measured one and 0.6 to 1.3 times it, but three or four times off against films of AlN and GaN, and other entries were rougher."}, "notes": ["r is in Voigt's notation, with x along a and z along c. Symmetry gives the entries that aren't listed, and all change sign in the inverted crystal.", "Each largest value is over all polarisations of the light and directions of the field. The field's sense, which isn't given, is the one that makes r positive, and its parts' signs follow that.", "A field E changes the refractive index n by −n³rE/2.", "r²SCAN can make the gap of an oxide of Zn far too narrow and the electrons' response too large, as in our tests it made ZnO's d₃₃ three times what Zu et al. (arXiv:2304.14532) measured.", "The values leave out spin–orbit coupling.", "The remaining notes are on the crystal's structure and ground state.", "The gap in r²SCAN is typically 20 to 30% too narrow, by our tests."], "structure": {"cell": {"a": 5.161, "c": 13.894}, "sites": [["Mg", "3a", 0, 0, 0], ["Mg", "3a", 0, 0, 0.49], ["Zn", "3a", 0, 0, 0.2162], ["Te", "3a", 0, 0, 0.6953], ["O", "9b", 0.001, 0.7099, 0.6043], ["O", "9b", 0.0299, 0.3351, 0.7639]], "relaxed_in": "r²SCAN", "starting_structure": "a calculated one from the Alexandria database"}, "values": {"largest_r_pm_per_V": 3.86, "largest_n3r_pm_per_V": 26.4, "largest_n3r_over_the_permittivity_along_the_field_pm_per_V": 1.64, "of_the_largest_r": {"light_polarised": "along c", "field": "along c", "electrons_part_pm_per_V": 0.8, "ions_part_pm_per_V": 3.06, "clamped_permittivity_along_the_field": 16.1, "vibrations_that_give_most": [{"frequency_cm-1": 120, "part_pm_per_V": 3.21, "kinetic_energy": "74% on Zn and 14% on O"}]}, "r_pm_per_V": {"r33": 3.86, "r13": 1.03, "r11": -0.68, "r51": 0.68, "r41": 0.31, "r22": -0.07}, "electrons_parts_pm_per_V": {"r33": 0.8, "r13": 0.29, "r11": -0.41, "r51": 0.29, "r41": 0.0, "r22": -0.21}, "ions_parts_pm_per_V": {"r33": 3.06, "r13": 0.73, "r11": -0.28, "r51": 0.38, "r41": 0.31, "r22": 0.14}, "refractive_indices_for_light_polarised": {"across c": 1.898, "along c": 1.898}}, "ground_state": {"method": "r²SCAN", "program": "dft", "energy_above_hull_meV_per_atom": 25, "magnetic_order": "none"}, "notes_on_the_results": {"notes": ["The electrons' response keeps r²SCAN's own gap, which is about 3.1 eV on its k-mesh, though a mesh can miss the band edges. The cell is clamped, as above its acoustic resonances, so the part that a piezoelectric strain adds is left out.", "The product n³r is largest for about the same light and field as r.", "The ratio of n³r to the clamped permittivity along the field is largest for about the same light and field as r."]}, "run_times": {"this_property": ["r²SCAN DFPT Raman tensors and χ⁽²⁾ with their ground state (10 atoms, 3×3×3 k-mesh, 5×5×5 k-mesh for the density and further k-points of its own for the field's response): 43 s on 16 vCPUs (Intel Xeon).", "r²SCAN DFPT Γ-point phonons, permittivity and Born charges with their ground state (10 atoms, 98 k-points, further k-points of its own for the field's response): 21 s on 16 vCPUs (AMD EPYC).", "Together these used 17 vCPU-minutes."]}}